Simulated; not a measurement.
{"property": "capture of carriers at a defect's level", "host": "diamond", "formula": "C", "space_group": "Fd-3m", "defect": "Ge on a site of C next to O on a site of C", "symbol": "Ge_C–O_C", "level": "(+1/0)", "series": ["Capture at the levels of Ge_C–O_C in diamond", "Capture at the (+1/0) level of Ge_C in diamond, alone and with a neighbouring defect", "Capture at the (+1/0) level of O_C in diamond, alone and with a neighbouring defect"], "method": "Every value is calculated by DFT, and not measured, in our plane-wave PAW DFT code. Each is under its method's name: the screened hybrid HSE06; DD-r²SCAN, which is r²SCAN with a share of 1/ε∞ = 0.173 of unscreened exact exchange; the middle-range hybrid HISS; or plain r²SCAN, whose gap is too narrow. The cell has 216 sites, on r²SCAN's lattice, with a shifted 2×2×2 k-mesh and smooth cutoffs centred on 510 eV (HSE06 and HISS) and 540 eV (DD-r²SCAN and r²SCAN). Each charge's start came from a search of many sites, shapes and spins in r²SCAN and HSE06, on an earlier build, or from further HSE06 relaxations that bettered it. HSE06 relaxed those starts. To find two states that a downhill path joins, one charge's structure is then given the other charge and relaxed. Each method relaxed both states at those spins, and followed each along the line through the minima, with closed shells kept unpolarised. Lower electronic states were searched for at both minima's structures, and not at the other points. The points take a looser SCF tolerance than the default, which moved a test's energy by under 0.2 meV. Where the carrier leaves its orbital on the defect, the difference of the two curves is extended as a straight line. Levels have Kumagai and Oba's correction (Phys. Rev. B 89, 195205), and count from that method's own band edges. Cross-sections follow Alkauskas, Yan and Van de Walle (Phys. Rev. B 90, 075202), on each method's anharmonic curves. All take HSE06's electron–phonon coupling with the bands within 26 meV of the edge, uncorrected for the cell's charge, and a point charge's Sommerfeld factor at HSE06's harmonic mean mass. That analysis is by our own code. There is no spin–orbit coupling, dispersion term, vibrational entropy or narrowing of the gap by vibrations.", "lab_check": {"result": "This kind missed most of the marks that were set before it was compared with measurements. Only its levels passed. The figures are HSE06's, mostly for Si, Ge and GaN, and no gate oxide or silicon nitride was checked.", "levels": "Passed in HSE06 and DD-r²SCAN, and missed in the other two. 55 of 57 were found, and missed by 0.13 eV on average (10% of the gap), and by up to 0.67. DD-r²SCAN's missed by 0.13, HISS's by 0.18 and r²SCAN's by 0.28. Differences within a host missed by 0.14 eV, which is 90% of their mean size, though those over 0.2 eV had the right sign in 93% of pairs. The only three in oxides (Ga₂O₃ and ZnO) were all about 0.4 eV too shallow (34 to 71% of their depth). HSE06's gaps of GaN and AlN are 8% too narrow, and the other hybrids' 5 to 16% too wide. Oxides' gaps may be further off.", "relaxation_energies": "Missed. 20 were too large by 0.17 eV on average (53% of the measured mean), as an offset and not a factor, and the other hybrids' were larger still. In GaN about 0.07 eV of that comes from how the measured ones are defined. Changes within a host were good to 28%, and those over 0.1 eV had the right sign in 96% of pairs. Ten phonon energies were 37% too low, largely as they leave out the ions beyond the cell.", "light": "Missed. All 16 energies were too low, by 0.45 eV on average (17%; DD-r²SCAN's missed by 12% and HISS's by 11%) and by up to 1.3 in ZnO, though changes over 0.2 eV within a host all had the right sign. Ten widths in GaN were within 11% on average, but their order was unreliable.", "cross_sections": "Missed badly. 30 of 44 got a value. The 16 that release under three times their relaxation energy were off by a median factor of 10, and by up to 10⁵. The other 14 were off by a median factor of about 6,000, and by up to 10¹⁰ or more, nearly all too low, as were all 7 at attractive centres.", "barriers": "Missed. The cross-sections' own had a value for only 11, which missed by 0.02 eV on average, or as much as their size. Of the 16 classical barriers on the curves, 8 were under 0.1 eV, and the rest were 0.12 to 2.3 eV. So a high barrier or a small cross-section here doesn't show that the real capture is slow."}, "known_error": "A random sample, of 69 levels of 25 defects, was repeated in HSE06 in a cell about twice as large, at one k-point. In gaps over 2 eV the levels moved by 0.3% of the gap on average, the relaxation energies by 1.5% of their mean and the barriers by 5% of theirs. In narrower gaps those were 1.3%, 7% and 27%, the last mostly in a few cases. Cross-sections typically moved under twofold, but at worst by over 10⁵ (in Ge). By the later, fuller set of those repeats, about one in nine distances between the minima, and one in seven Huang–Rhys factors, moved by 10% or more. Searching 26 crossings in all coordinates changed their barriers by about 20% of their mean, and lowered 5 by over 0.1 eV. In a small cell, VASP's HSE06 repeated 172 sums of the two relaxation energies to 0.3% of their mean in the wider gaps, and to 0.5% in the narrower. In one more it ended in another electronic state, and was 55% higher. A barrier that rests on an extended curve is rough. Searching 61 defects again, with three times the random moves, found a lower state at 7 of their 183 stable charges (4%).", "definitions": "Q is the mass-weighted distance along the straight line from the higher charge's minimum (x = 0) to the lower's (x = 1). A charge's relaxation energy is its energy at the other's structure above its own minimum. Its phonon energy is from the cell's curvature along Q about that minimum, and its Huang–Rhys factor counts the phonons in its relaxation. A barrier on the curves is the least classical energy at which the two states meet, with the carrier at its band's edge. Tunnelling or a crossing off the line can make a real activation energy far lower, and a repulsive centre's field adds to it. Marcus's is (released − λ)²/4λ, for the mean relaxation energy λ, where the two are within twofold. A capture is inverted if it releases more than the final charge's relaxation energy. Light's energies are vertical ones, between the level and that band's edge. They're given where they lie in the gap and both charges keep the carrier on the defect, and don't show that it glows. A width is at half height, for a Gaussian. It takes one vibration along the line for all those in the cell, and so is narrower than they would give wherever soft and stiff ones both take part. A cross-section is for direct capture by many phonons alone, into one final structure, and is the coefficient over √(3kT/m), with the density-of-states mass. It leaves out capture through excited or hydrogen-like states, other vibrations, Auger capture and light, so a real one can be far larger. The carrier is taken to be in its band, though many oxides trap holes by themselves. A host's atom between the sites, with an empty site beside it, has sometimes just swung aside by about 1 Å, with its bonds whole. A small v is a vacancy.", "notes_with_values_in_HSE06_unless_they_name_another_method": ["Some of these results are doubtful; see the notes after them."], "band_gap_eV": {"HSE06": 5.3, "DD-r²SCAN": 5.59, "HISS": 6.02, "r²SCAN": 4.36}, "level_above_valence_band_eV": {"HSE06": 2.1, "DD-r²SCAN": 2.34, "HISS": 2.59, "r²SCAN": 1.69}, "distance_between_the_minima_u½Å": {"HSE06": 2.69, "DD-r²SCAN": 2.7, "HISS": 2.71, "r²SCAN": 2.65}, "longest_move_of_an_atom_Å": {"HSE06": 0.26, "DD-r²SCAN": 0.26, "HISS": 0.26, "r²SCAN": 0.26}, "states": [{"charge": 1, "net_spin_μB": 1, "structure_in_HSE06": "One O lies 0.37 Å from a 4-fold site of C, with 2 C at 1.47 Å and 1 Ge at 1.77 Å. One Ge lies on a 4-fold site of C, with 3 C at 1.76 to 1.78 Å and 1 O at 1.77 Å. Those two atoms are 1.77 Å apart.", "relaxation_energy_eV": {"HSE06": 1.2, "DD-r²SCAN": 1.27, "HISS": 1.36, "r²SCAN": 1.13}, "phonon_energy_meV": {"HSE06": 40, "DD-r²SCAN": 41, "HISS": 41, "r²SCAN": 40}, "Huang_Rhys_factor": {"HSE06": 30.0, "DD-r²SCAN": 31.0, "HISS": 33.0, "r²SCAN": 29.0}}, {"charge": 0, "net_spin_μB": 0, "structure_in_HSE06": "One O lies 0.61 Å from a 4-fold site of C, with 2 C at 1.40 Å and 1 Ge at 1.76 Å. One Ge lies on a 4-fold site of C, with 1 O at 1.76 Å and 4 C at 1.78 to 2.26 Å. Those two atoms are 1.76 Å apart.", "relaxation_energy_eV": {"HSE06": 0.69, "DD-r²SCAN": 0.71, "HISS": 0.78, "r²SCAN": 0.59}, "phonon_energy_meV": {"HSE06": 35, "DD-r²SCAN": 36, "HISS": 36, "r²SCAN": 34}, "Huang_Rhys_factor": {"HSE06": 20.0, "DD-r²SCAN": 20.0, "HISS": 22.0, "r²SCAN": 17.0}}], "electron_capture": {"reaction": "Ge_C–O_C(+1) + e⁻ → Ge_C–O_C(0)", "centre": "attractive", "energy_released_eV": {"HSE06": 3.19, "DD-r²SCAN": 3.25, "HISS": 3.43, "r²SCAN": 2.67}, "barrier_on_the_curves_eV": {"HSE06": "not found, as the level stops moving", "DD-r²SCAN": "not found, as the level stops moving", "HISS": "not found, as the level stops moving", "r²SCAN": "not found, as the level stops moving"}, "Marcus's_barrier_eV": {"HSE06": 1.34, "DD-r²SCAN": 1.29, "HISS": 1.3, "r²SCAN": 0.95}, "emitted_light_eV": {"HSE06": 2.51, "DD-r²SCAN": 2.54, "HISS": 2.65, "r²SCAN": 2.08}, "its_width_at_0_K_eV": {"HSE06": 0.24, "DD-r²SCAN": 0.24, "HISS": 0.28, "r²SCAN": 0.2}, "absorbed_light_that_frees_the_carrier_eV": {"HSE06": 4.39, "DD-r²SCAN": 4.51, "HISS": 4.79, "r²SCAN": 3.8}, "no_cross_section": "The curves give none."}, "hole_capture": {"reaction": "Ge_C–O_C(0) + h⁺ → Ge_C–O_C(+1)", "centre": "neutral", "energy_released_eV": {"HSE06": 2.1, "DD-r²SCAN": 2.34, "HISS": 2.59, "r²SCAN": 1.69}, "barrier_rests_on_an_extended_curve_in": "HSE06, DD-r²SCAN, HISS and r²SCAN", "barrier_on_the_curves_eV": {"HSE06": "0.2 to 0.5, by where the extension begins", "DD-r²SCAN": "0.3 to 0.7, by where the extension begins", "HISS": "0.3 to 0.6, by where the extension begins", "r²SCAN": 0.09}, "Marcus's_barrier_eV": {"HSE06": 0.36, "DD-r²SCAN": 0.46, "HISS": 0.54, "r²SCAN": 0.2}, "emitted_light_eV": {"HSE06": 0.9, "DD-r²SCAN": 1.07, "HISS": 1.23, "r²SCAN": 0.56}, "its_width_at_0_K_eV": {"HSE06": 0.47, "DD-r²SCAN": 0.5, "HISS": 0.54, "r²SCAN": 0.45}, "absorbed_light_that_frees_the_carrier_eV": {"HSE06": 2.79, "DD-r²SCAN": 3.05, "HISS": 3.37, "r²SCAN": 2.28}, "direct_multiphonon_cross_section_at_300_K_cm²": {"r²SCAN": 1.8e-15}, "in_HSE06": {"coupling_eV_per_u½Å": 0.045, "coupling_taken_at": "Ge_C–O_C(+1)", "Sommerfeld_factor_at_300_K": 1.0}}, "agreement_between_methods": {"the_level_lies": {"in the gap's lower half": "HSE06, DD-r²SCAN, HISS and r²SCAN"}, "the_electron's_capture_is": {"inverted": "HSE06, DD-r²SCAN, HISS and r²SCAN"}, "the_hole's_capture_is": {"inverted": "HSE06, DD-r²SCAN, HISS and r²SCAN"}, "range_of_λ_among_the_hybrids_as_percent_of_its_mean": 13}, "atoms_in_HSE06": {"orbital_that_takes_the_carrier": "By Löwdin's projections at x = 0.5 and one k-point, which can make like atoms differ, it has 55% on C6 (mostly p), 9% on O1 (mostly p) and 6% on Ge1 (mostly p), and 5% on the half of the atoms that is furthest from the defect.", "bonds_and_near_distances_that_change_most_Å_from_+1_to_0": ["C6–Ge1 2.727 → 2.263", "C5–Ge1 1.779 → 1.896", "C6–C8 1.498 → 1.575", "C2–O1 1.466 → 1.402", "C1–O1 1.466 → 1.402", "C1–C7 1.573 → 1.601"], "columns": "atom | place at x = 0, in Å from the defect's middle | move to x = 1, in Å | moments at x = 0 and 1, in μB", "nearest_atoms": ["O1 | -0.43 0.64 -0.43 | 0.05 0.23 0.05 | 0.09 0.00", "Ge1 | 0.43 -0.64 0.43 | -0.18 -0.01 -0.18 | 0.02 0.00", "C1 | -1.36 1.29 0.49 | 0.01 0.07 0.01 | 0.01 0.00", "C2 | 0.49 1.29 -1.36 | 0.01 0.07 0.01 | 0.01 0.00", "C3 | 1.45 -1.64 -0.61 | 0.00 -0.01 0.01 | 0.00 0.00", "C4 | -0.61 -1.64 1.45 | 0.01 -0.01 0.00 | 0.00 0.00", "C5 | 1.45 0.41 1.45 | -0.07 -0.05 -0.07 | 0.00 0.00", "C6 | -1.49 -0.83 -1.49 | 0.14 -0.01 0.14 | 0.51 0.00", "C7 | -2.22 0.26 1.33 | 0.01 0.00 -0.01 | 0.00 0.00", "C8 | -2.23 0.23 -2.23 | 0.06 -0.02 0.06 | 0.03 0.00"]}, "curves_in_HSE06": {"columns": "x | Q in u½Å | the cell's energy in eV above its own minimum, of Ge_C–O_C(+1) | of Ge_C–O_C(0). Brackets mark a point that the curve leaves out, as one charge's electrons are changing their state there or before it, and a dash one that wasn't obtained.", "points": ["-1.29 | -3.48 | 2.610 | 3.858", "-0.96 | -2.60 | 1.412 | 2.646", "-0.65 | -1.74 | 0.614 | 1.777", "-0.33 | -0.89 | 0.153 | 1.151", "0.00 | 0.00 | 0.000 | 0.688", "0.25 | 0.67 | 0.082 | 0.419", "0.50 | 1.35 | 0.319 | 0.207", "0.75 | 2.02 | 0.697 | 0.058", "1.00 | 2.69 | 1.199 | 0.000", "1.40 | 3.77 | (2.127) | 0.211", "1.65 | 4.45 | (2.713) | 0.646", "1.91 | 5.15 | – | 1.452", "2.15 | 5.79 | – | 2.663"]}, "host_crystal": {"primitive_cell_Å": ["0.0000 1.7799 -1.7799", "-1.7799 -1.7799 0.0000", "0.0000 1.7799 1.7799"], "supercell_matrix": [[-3, 0, 3], [-3, 0, -3], [-3, -6, -3]], "nearest_image_Å": 10.7, "means_over_directions_in_r²SCAN": {"optical_permittivity": 5.78, "static_permittivity": 5.78}, "masses_of_one_band_and_valley_in_HSE06": {"electron": {"density_of_states": 0.48, "harmonic_mean": 0.37}, "hole": {"density_of_states": 0.61, "harmonic_mean": 0.33}}}, "notes_on_the_results": {"notes_with_values_in_HSE06_unless_they_name_another_method": ["In HSE06, DD-r²SCAN, HISS and r²SCAN the level stops moving along the line before it reaches the conduction band. An excited state, which an extended curve may follow, or other motions could still take it there, so this doesn't show that electrons are captured slowly.", "In HSE06, DD-r²SCAN and HISS the range of the hole's barrier includes an extension from a point at which two orbitals seem to mix, which tends to be too high."]}, "run_times": ["HSE06 relaxation and search for lower electronic states in our DFT code, 3 runs (216 atoms): 29 to 36 s each on one H100.", "HSE06 in our DFT code: both charges' relaxations, the points of both curves, and the searches for lower electronic states (216 atoms): 241 s on one H100.", "HSE06 relaxation of the perfect supercell, and band edges in the primitive cell, in our DFT code (216 atoms): 13 s on one H100.", "HSE06 electron–phonon couplings with the band edges in our DFT code (216 atoms): 173 s on one H100.", "DD-r²SCAN in our DFT code: both charges' relaxations, the points of both curves, and the searches for lower electronic states (216 atoms): 275 s on one H100.", "DD-r²SCAN relaxation of the perfect supercell, and band edges in the primitive cell, in our DFT code (216 atoms): 15 s on one H100.", "HISS in our DFT code: both charges' relaxations, the points of both curves, and the searches for lower electronic states (216 atoms): 274 s on one H100.", "HISS relaxation of the perfect supercell, and band edges in the primitive cell, in our DFT code (216 atoms): 24 s on one H100.", "r²SCAN in our DFT code: both charges' relaxations, the points of both curves, and the searches for lower electronic states (216 atoms): 1,452 s on 32 vCPUs (AMD EPYC 9755).", "r²SCAN relaxation of the perfect supercell, and band edges in the primitive cell, in our DFT code (216 atoms): 38 s on 32 vCPUs (Intel Xeon)."]}